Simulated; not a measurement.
{"formula": "Ca2Ni3Sn", "space_group": "R-3m", "property": "plasma frequency and Fermi velocity", "method": {"name": "r²SCAN", "program": "The DFT code and BoltzTraP2 26.3.1", "known_error": "In our tests on 28 metals, its plasma frequencies missed the measured ones by 13% in the median and were mostly too high, most of all in the magnets Fe and FeSn, at 1.7 and 2.6 times the measured."}, "notes": ["BoltzTraP2 interpolated the bands from 231 irreducible k-points. The sums over the Fermi surface are at 300 K, without spin–orbit coupling. The plasma frequency is Drude's, unscreened. All electrons are taken to have one mean free path λ, which isn't calculated. Correlations that make electrons heavier are left out."], "structure": {"cell": {"a": 5.401, "c": 12.542}, "sites": [["Ca", "6c", 0, 0, 0.3766], ["Ni", "9d", 0.5, 0, 0.5], ["Sn", "3a", 0, 0, 0]], "relaxed_in": "r²SCAN", "starting_structure": "a calculated one from the Alexandria database"}, "values": {"plasma_frequency_eV": 4.17, "rms_fermi_velocity_1e5_m_per_s": 4.53, "resistivity_times_mean_free_path_1e-16_ohm_m2": 13.8, "lowest_plasma_frequency_eV": 3.41, "highest_plasma_frequency_eV": 5.37, "resistivity_times_mean_free_path_along_best_axis_1e-16_ohm_m2": 9.0, "resistivity_times_mean_free_path_along_worst_axis_1e-16_ohm_m2": 18.9}, "ground_state": {"method": "r²SCAN", "program": "dft", "energy_above_hull_meV_per_atom": 136, "magnetic_order": "none"}, "notes_on_the_results": {"notes": ["The plasma frequency is 3.41 eV in the ab plane and 5.37 along c, with a root mean square of 4.17. On their own k-mesh, these sums have 0.57 states per eV and atom at the Fermi level.", "The resistivity times λ is 18.9 × 10⁻¹⁶ Ω m² in the ab plane and 9.00 along c, with a harmonic mean of 13.8."]}, "run_times": {"this_property": ["r²SCAN single point with band energies, 2 runs (6 atoms, 484 k-points): 14 s (bands at 85 k-points) and 24 s (bands at 231 k-points) on 4 vCPUs (AMD EPYC).", "r²SCAN single point with band energies (6 atoms, 484 k-points, bands at 320 k-points): 11 s on 16 vCPUs (AMD EPYC).", "BoltzTraP2, band interpolation and Boltzmann transport, 2 runs (6 atoms, 6 bands): 5 s (231 irreducible k-points) and 6 s (85 irreducible k-points) on 4 vCPUs (AMD EPYC).", "Together these used 6.2 vCPU-minutes."]}}